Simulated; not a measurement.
{"formula": "ZrTiTe3", "space_group": "Cmc2_1", "property": "band gap", "method": {"name": "HSE06, without phonons or spin–orbit coupling", "program": "dft", "known_error": "In our tests on 44 magnetic insulators of 3d metals, HSE06 missed the measured gap, mostly an edge of absorption, by 0.7 eV on average, and was usually too wide."}, "notes": ["The least direct gap is taken within one spin.", "Spin–orbit coupling, which is left out, may narrow or close this gap.", "In our tests on 257 tellurides, it took 0.2 eV off the gap in the median, and up to 0.6.", "HSE06's band edges were sought on its k-mesh, at points where the ground state's bands lie at or near their edges, and where its own levels pointed to a narrower gap. So a place that symmetry doesn't fix is usually taken from those bands, and is only rough.", "HSE06 can hold up moments and open a false gap in a compound that is really a metal, as many with one d electron or a mixed valence are.", "HSE06 with spin–orbit coupling isn't set up here for magnets.", "Coordinates of k are in the reciprocal axes of the conventional cell.", "The remaining notes are on the crystal's structure and ground state.", "r²SCAN+rVV10 can give a metal moments that are too large, or that the real one lacks, and can choose the wrong order."], "caution": "The crystal's structure or ground state is in some doubt; see the notes after the results.", "values": {"band_gap_eV": 0.12, "gap_type": "between opposite spins", "valence_top_at": "near k = (0.03, 0.67, 0.25)", "conduction_bottom_at": "Γ", "least_direct_gap_eV": 0.37, "least_direct_gap_at": "near k = (0, 0.4, 0.36)", "band_gap_with_spin_orbit_eV": null}, "structure": {"cell": {"a": 3.97, "b": 20.589, "c": 6.906}, "sites": [["Zr", "4a", 0, 0.1591, 0], ["Ti", "4a", 0, 0.3366, 0.0732], ["Te", "4a", 0, 0.076, 0.6843], ["Te", "4a", 0, 0.2438, 0.3755], ["Te", "4a", 0, 0.411, 0.7132]], "relaxed_in": "r²SCAN+rVV10", "starting_structure": "a calculated one from the Alexandria database"}, "ground_state": {"method": "r²SCAN+rVV10", "program": "dft", "energy_above_hull_meV_per_atom": 90, "band_gap_eV": 0.0, "band_gap_with_spin_orbit_eV": 0.0, "magnetic_order": "ferromagnetic", "kind_of_order_is_decided_in_this_method": false}, "notes_on_the_results": {"notes": ["The valence top is in the majority spin, and the conduction bottom in the other.", "The remaining notes are on the crystal's structure and ground state.", "Another structure of this formula, one from Alexandria in space group P2_1/m, lies 72 meV per atom below the crystal.", "The magnetic order is undecided, since the lowest states are too close to rank with confidence."]}, "run_times": {"this_property": ["HSE06 single point with band energies, 3 runs (10 atoms, 80 k-points, spin-polarised): from 4.7 min (bands at 6 k-points) to 5.9 min (bands at 11 k-points) on 16 vCPUs (Intel Xeon), summing to 15 min.", "HSE06 single point with band energies (10 atoms, 80 k-points, bands at 6 k-points, spin-polarised): 4.3 min on 32 vCPUs (Intel Xeon).", "PBEsol+U single point, 2 runs (10 atoms, 15 k-points, spin-polarised): 12 to 20 s each on 4 vCPUs (Intel Xeon).", "PBEsol+U search for the lowest filling of the orbitals (10 atoms, 15 k-points, spin-polarised, light settings): 3.8 min on 4 vCPUs (Intel Xeon).", "Together these used 6.7 vCPU-hours."]}}